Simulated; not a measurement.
{"formula": "RhSi", "space_group": "Pnma", "property": "Seebeck coefficient against doping and temperature", "of": {"carriers": "electrons"}, "method": {"name": "Boltzmann equation at a constant relaxation time, on r²SCAN's bands with spin–orbit coupling", "program": "Our DFT code and BoltzTraP2 26.3.1", "known_error": "In our tests on six undoped semimetals at 300 K, it had the wrong sign in four, and missed the measured coefficients by 9 to 177 μV/K. In later tests with our DFT code on ScAs and WSi₂, whose bands overlap by over 1 eV, it had the right signs, and missed their small coefficients by up to 7 μV/K. Our only test on a doped crystal whose bands overlap by over 0.1 eV in r²SCAN was Cu₃SbSe₄, which is really a semiconductor, and there it missed measured coefficients by up to 340 μV/K."}, "notes": ["BoltzTraP2 interpolated the bands from 819 k-points that symmetry leaves distinct, and misses further points near the edges by about 8 meV.", "Each mass is that of one parabolic band with as many electrons and the same conductivity or Seebeck coefficient. Those are of the electrons alone, and count the undoped crystal's own among them.", "The values without an axis are for grains of all orientations side by side.", "While one sign of carrier conducts, the coefficient depends on how the relaxation time changes with energy, and not on its length. The second set of values has scattering in proportion to the density of states, which in doped crystals missed measurements by more, nearly always falling short, and sometimes had the wrong sign. Among undoped semimetals it had the measured sign in CoSi, NbP, NbAs, TaAs and ScAs, but on r²SCAN's bands not in Fe₂VAl.", "Doping only moves the Fermi level in the static crystal's bands, which is crude at 10²¹ per cm³. Phonon drag and polarons are left out, and whether the crystal can be so doped or so heated isn't calculated."], "caution": "Some of these results are doubtful; see the notes after them.", "structure": {"cell": {"a": 5.545, "b": 3.089, "c": 6.379}, "sites": [["Rh", "4c", 0.0021, 0.25, 0.2026], ["Si", "4c", 0.1838, 0.25, 0.5568]], "relaxed_in": "r²SCAN", "starting_structure": "a calculated one from the Materials Project"}, "values": {"net_doping_per_cm3": [1e+18, 1e+19, 1e+20, 1e+21], "seebeck_coefficient_microvolt_per_K": {"300 K": [-16, -16, -15, -10], "600 K": [-20, -20, -20, -22], "900 K": [-20, -20, -21, -26]}, "seebeck_coefficient_with_scattering_by_density_of_states_microvolt_per_K": {"300 K": [-11, -11, -10, -9], "600 K": [-24, -24, -24, -26], "900 K": [-36, -36, -37, -38]}, "seebeck_coefficient_by_axis_microvolt_per_K": {"a": {"300 K": [8, 8, 8, 16], "600 K": [23, 23, 22, 13], "900 K": [29, 29, 27, 4]}, "b": {"300 K": [-33, -33, -32, -21], "600 K": [-45, -45, -45, -40], "900 K": [-48, -48, -48, -47]}, "c": {"300 K": [19, 19, 19, 21], "600 K": [29, 29, 29, 26], "900 K": [33, 33, 32, 29]}}, "conductivity_over_relaxation_time_1e18_per_ohm_m_s": {"300 K": [120, 120, 120, 130], "600 K": [120, 120, 120, 130], "900 K": [120, 120, 120, 130]}, "conductivity_over_relaxation_time_by_axis_1e18_per_ohm_m_s": {"a": {"300 K": [31, 31, 31, 29], "600 K": [32, 32, 31, 30], "900 K": [35, 35, 35, 34]}, "b": {"300 K": [230, 230, 230, 270], "600 K": [230, 230, 230, 270], "900 K": [240, 240, 240, 270]}, "c": {"300 K": [93, 93, 91, 80], "600 K": [93, 93, 92, 83], "900 K": [94, 94, 94, 87]}}, "undoped_seebeck_coefficient_microvolt_per_K": {"300 K": -16, "600 K": -20, "900 K": -20}, "undoped_seebeck_coefficient_with_scattering_by_density_of_states_microvolt_per_K": {"300 K": -11, "600 K": -24, "900 K": -36}, "undoped_seebeck_coefficient_by_axis_microvolt_per_K": {"a": {"300 K": 8, "600 K": 23, "900 K": 29}, "b": {"300 K": -33, "600 K": -45, "900 K": -48}, "c": {"300 K": 19, "600 K": 29, "900 K": 33}}, "undoped_conductivity_over_relaxation_time_1e18_per_ohm_m_s": {"300 K": 120, "600 K": 120, "900 K": 120}, "undoped_conductivity_over_relaxation_time_by_axis_1e18_per_ohm_m_s": {"a": {"300 K": 31, "600 K": 32, "900 K": 35}, "b": {"300 K": 230, "600 K": 230, "900 K": 240}, "c": {"300 K": 93, "600 K": 93, "900 K": 94}}, "undoped_carriers_of_each_sign_per_cm3": {"300 K": 8.5e+20, "600 K": 1e+21, "900 K": 1.3e+21}, "fermi_level_above_the_conduction_band_bottom_eV": {"300 K": [0.13, 0.13, 0.14, 0.18], "600 K": [0.13, 0.13, 0.14, 0.18], "900 K": [0.14, 0.14, 0.14, 0.19]}, "conductivity_mass_in_electron_masses": {"300 K": [0.35, 0.35, 0.36, 0.44], "600 K": [0.43, 0.43, 0.44, 0.49], "900 K": [0.52, 0.52, 0.53, 0.57]}, "seebeck_mass_in_electron_masses": {"300 K": [1.9, 1.9, 1.9, 1.7], "600 K": [1.9, 1.9, 1.9, 1.8], "900 K": [1.8, 1.8, 1.8, 1.7]}, "highest_power_factor_over_relaxation_time_1e10_W_per_m_K2_s": {"300 K": 3.0, "600 K": 5.9, "900 K": 8.9}, "doping_at_that_power_factor_per_cm3": {"300 K": 1e+17, "600 K": 1e+21, "900 K": 1e+21}, "seebeck_coefficient_at_that_power_factor_microvolt_per_K": {"300 K": -16, "600 K": -22, "900 K": -26}, "overlap_of_these_bands_eV": 0.28}, "ground_state": {"method": "r²SCAN", "program": "our DFT code", "energy_above_hull_meV_per_atom": 0, "magnetic_order": "none"}, "notes_on_the_results": {"notes": ["The undoped crystal's own electrons and holes change the coefficient by 10 μV/K or more up to 10²¹ per cm³ at 300 K, up to 10²¹ at 600 K and up to 10²¹ at 900 K, and the second set's often at heavier doping and lower temperature too. Those values hang on the overlap, and on giving electrons and holes the same relaxation time. HSE06 gives these bands no gap.", "The bands have an overlap of 0.28 eV, against an overlap of 0.28 eV without spin–orbit coupling. A narrow gap or an overlap can change much with the method, and these results with it.", "Within 0.3 eV of their bottom, the conduction bands have minima at the zone-boundary point k = (0.5, 0.5, 0) (one valley, shared by 2 bands), at a point near k = (0, 0.47, 0.1) (4 valleys, 0.05 eV higher) and at a point near k = (0, 0.27, 0.05) (2 valleys, 0.26 eV higher). Here k is in the reciprocal axes of the conventional cell. Valleys with a barrier of under 15 meV between them count as one.", "If the real crystal has a gap, even HSE06 may leave it too narrow or closed, since the structure was relaxed without one, which can move the bonds that set it.", "The undoped values hang on the overlap, and the coefficient above all on the assumption that electrons and holes have the same relaxation time.", "The highest power factor is sought among the dopings of 10¹⁷ to 10²¹ per cm³ that give the coefficient the carriers' own sign, and leave the Fermi level within 0.5 eV of the overlap. At 300, 600 and 900 K it is still rising at one of those limits. At 300, 600 and 900 K its coefficient is under 100 μV/K in size, so the carriers' own conduction of heat would leave a poor thermoelectric.", "The remaining notes are on the crystal's structure and ground state.", "Only estimates put some other structures of this formula higher, so one may still be lower. They rest partly on a stored DFT result in VASP's r²SCAN, shifted by a fit to the scale of our DFT code's r²SCAN, and partly on a structure that a learned potential relaxed, and DFT didn't."]}, "run_times": {"this_property": ["Our DFT code, r²SCAN+SOC single point with band energies, 4 runs (8 atoms, 480 k-points): from 12 s (bands at 75 k-points) to 29 s (bands at 249 k-points) on 16 vCPUs (AMD EPYC), summing to 87 s.", "BoltzTraP2, band interpolation and Boltzmann transport (8 atoms, 10 bands, 819 irreducible k-points): 40 s on 4 vCPUs (Intel Xeon).", "BoltzTraP2, band interpolation and search for valleys (8 atoms, 10 bands, 819 irreducible k-points): 35 s on 4 vCPUs (Intel Xeon).", "Together these used 28 vCPU-minutes."]}}